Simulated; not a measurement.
{"material": "amorphous Al₇₄Hf₁₆Lu₁₀ oxide", "family": "amorphous high-κ oxides", "design": {"base": "Al", "second": "Hf", "second_percent": 16, "third": "Lu", "third_percent": 10, "fourth": null, "fourth_percent": 0, "nitrogen": 0}, "nominal_atomic_percent": {"Al": 28.68, "Hf": 6.2, "Lu": 3.88, "O": 61.24}, "method": "The learned potential PET-MAD-S 1.6 cooled 6 melts of about 99 atoms (starting temperature 3100 to 3400 K) at 69 to 76 K/ps, with its pressure corrected to DFT's, to 45% of their starting temperature, and then to 300 K in a few ps. r²SCAN+rVV10 then relaxed each glass's atoms and volume at 0 K. Springs kept the hot anions from pairing. So fast a quench leaves more disorder than a real glass has, and the composition may really crystallise or unmix. VASP then calculated the cells in r²SCAN+rVV10 at one k-point, without spin. A cell counts as relaxed if no force is over 0.15 eV/Å. A learned potential proposes how the ions follow a strain or a field, and directions in which it slides are pinned. That can leave one cell's modulus a fifth too high. The moduli are Voigt's averages, an upper bound. Neighbours are counted within 1.32 times the cation's usual distance to its three nearest anions, and their means are over the cations. The mean bond length averages each kind of bond's median. The formation energy is from the elements' crystals and molecules, whose runs had their own cutoff and k-meshes, with no correction. The electrons' responses are plain r²SCAN's. The spectrum is of independent electrons on a finer mesh, with the empty bands raised by HSE06's shift. Tauc's line is fitted where α is 30,000 to 200,000 per cm, and no gap is given where it ends well below the cells' lowest transitions. The index is at 633 nm, from ε∞ in a finite field, with that spectrum's dispersion.", "check_against_measurements": {"summary": "Against measurements on dense films and bulk glasses of oxides and oxynitrides, this method's mean error, and its root-mean-square error in a change, were: density 1% low and 5% (45 cases); Young's modulus 18% low and 21% (29 cases); index 1% high and 3% (34 cases); dielectric constant κ 3% low and 37% (76 cases); Tauc gap 13% low and 23% (31 cases, and 1 with no value). Over amorphous materials of all sorts, they were 1% high and 2% for 50 bond lengths, and 1% high and 13% for 53 coordination numbers. No formation energy or thermal conductivity was compared.", "properties": {"density": {"bar": "met", "least_change_taken_as_resolved": "12%"}, "Young's modulus": {"bar": "missed, with an error in a change of 21% (23% among films), against a bar of 11% and 64% for predicting no change", "least_change_taken_as_resolved": "26%"}, "refractive index": {"bar": "missed, with an error in a change of 4.1% among films, against a bar of 3.5% and 19% for predicting no change", "least_change_taken_as_resolved": "7%"}, "dielectric constant κ": {"bar": "missed, with an error in a change of 37% (45% among films), against a bar of 15% and 90% for predicting no change", "least_change_taken_as_resolved": "57%"}, "Tauc gap": {"bar": "missed, with an error in a change of 23%, against a bar of 9% and 39% for predicting no change", "least_change_taken_as_resolved": "26%"}, "mean bond length": {"bar": "missed, with an error in a change of 2.7% among films, against a bar of 2% and 22% for predicting no change", "least_change_taken_as_resolved": "4%"}, "mean coordination number": {"bar": "missed, with an error in a change of 13% (15% among films), against a bar of 10% and 69% for predicting no change", "least_change_taken_as_resolved": "17%"}}}, "density_g_per_cm3": {"mean": 5.117, "standard_error": 0.039, "cells": 6}, "youngs_modulus_gpa": {"mean": 141.645, "standard_error": 2.471, "cells": 6}, "refractive_index": {"mean": 1.785, "standard_error": 0.008, "cells": 4}, "static_dielectric_constant": {"mean": 11.316, "standard_error": 1.173, "cells": 4}, "tauc_gap_ev": {"mean": 5.925, "standard_error": 0.028, "cells": 4}, "mean_coordination": {"mean": 4.991, "standard_error": 0.026, "cells": 6}, "mean_bond_length_angstrom": {"mean": 1.922, "standard_error": 0.002, "cells": 6}, "formation_energy_ev_per_atom": {"mean": -3.363, "standard_error": 0.002, "cells": 6}, "reuss_lower_bound_on_youngs_modulus_gpa": 119.203, "neighbours": {"Al": {"O": {"number": 4.515, "median_distance_angstrom": 1.801}}, "Hf": {"O": {"number": 6.27, "median_distance_angstrom": 2.108}}, "Lu": {"O": {"number": 6.478, "median_distance_angstrom": 2.262}}, "O": {"Al": {"number": 2.115, "median_distance_angstrom": 1.801}, "Hf": {"number": 0.636, "median_distance_angstrom": 2.108}, "Lu": {"number": 0.408, "median_distance_angstrom": 2.262}}}, "spectrum": {"note": "Near and below the gap it includes the defect states that so fast a quench leaves.", "photon_energy_ev": [4.9, 5.4, 5.9, 6.4, 6.9, 7.4, 7.9, 8.4, 8.9], "epsilon_2": [0.0, 0.0, 0.032, 0.175, 0.505, 1.085, 1.765, 2.31, 2.628]}, "notes_on_the_results": {"remarks": ["HSE06's highest filled and lowest empty levels at Γ, which may be a defect's, lie 5.63, 5.48, 5.52, 5.43 eV apart in the cells. It puts the six levels on each side of the gap 1.19 eV further apart, on average, than r²SCAN does.", "Tauc's line is fitted to the cells' mean r²SCAN spectrum of independent electrons, raised by that much, where α is 30,000 to 200,000 cm⁻¹. α first reaches 10,000 cm⁻¹ at 6.10 eV and 100,000 cm⁻¹ at 7.05 eV.", "The cells' own indices are 1.804, 1.767, 1.777, 1.791, and those cells' mean density is 5.143 g/cm³."]}, "run_times": ["melt and quench on the learned potential PET-MAD-S 1.6 (with VASP's single points, to correct its pressure), 6 runs (98 to 103 atoms): 9,062 to 15,323 s each on 4 vCPUs (AMD EPYC).", "r²SCAN+rVV10 relaxation in VASP, 6 runs (98 to 103 atoms): 508 to 4,377 s each on 16 vCPUs (AMD EPYC, Intel Xeon).", "r²SCAN response to a field in VASP, 4 runs (98 to 101 atoms): 817 to 2,065 s each on 16 vCPUs (AMD EPYC, Intel Xeon).", "r²SCAN+rVV10 force constants in VASP, 4 runs (98 to 101 atoms): 532 to 788 s each on 16 vCPUs (AMD EPYC, Intel Xeon).", "r²SCAN+rVV10 elastic constants in VASP, 6 runs (98 to 103 atoms): 774 to 1,332 s each on 16 vCPUs (AMD EPYC, Intel Xeon).", "HSE06 levels in VASP, 4 runs (98 to 101 atoms): 236 to 289 s each on 16 vCPUs (AMD EPYC).", "r²SCAN optical spectrum in VASP, 4 runs (98 to 101 atoms): 398 to 541 s each on 16 vCPUs (AMD EPYC, Intel Xeon)."]}